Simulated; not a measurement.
{"what": "The passage of one Ne atom from the gas through monolayer 1H-MoSe₂ with a vacancy of one Mo and three of its Se neighbours (cut from the upper face).", "series": ["Gases through monolayer 1H-MoSe₂ with a vacancy of one Mo and three of its Se neighbours (cut from the upper face) (the gas changes)", "Ne through openings in monolayer 1H-MoSe₂ (the opening changes)"], "method": "Plane-wave PAW DFT in VASP 6.6.1, with Gaussian smearing of 0.01 eV, and a correction of the energy for the cell's dipole. Structures, and every value that names no other method, are from r²SCAN+rVV10 on Γ alone, at its own lattice constant. Structures, paths and vibrations are on quicker settings (450 eV, coarser grids and softer datasets), and the values under energies are single points at 500 eV. At each minimum and top the next lower total moment was tried too. So was the next higher, if the free guest and the empty sheet have that much, if moments were opposed, or if the gap for turning a spin was under 1.2 eV. Where a low-lying state had two or more unpaired electrons on separate atoms, one start with those opposed was tried as well. The values of HSE06+D3(BJ), rev-vdW-DF2, RPBE+D3(0) are single points at those structures, from r²SCAN+rVV10's lowest spin state and any of another total within 0.4 eV, and not their own minima or saddles. D3 is added by the library dftd3, with no three-body term. Each value under energies includes the change that r²SCAN+rVV10 gave on a shifted 2×2 k-mesh. The periodic cell is neutral, with one guest, and the sheet free-standing, with no substrate or field. Spin is collinear, with no spin–orbit coupling. Energies are static, with no zero-point or thermal terms, except where they say so.", "search": "The learned potential PET-MAD-S 1.6 proposed the structures. It relaxed the gas from 36 random places and turns within the sheet, each at a fixed height and within 2.1 Å of the defect's middle, and from ten above it. From 6 of the lowest of those in which the gas and the sheet stayed whole, it pulled the gas out to both sides, which gave 6 whole ways through. r²SCAN+rVV10 followed the lowest from end to end, by our own optimiser: each image was relaxed across the path, with a spring to its proposed place, and the saddles of any highest humps were then converged with no spring. A saddle's order was tested only in the gas's own vibrations. Minima were relaxed in r²SCAN+rVV10 with every atom free and the cell fixed. No way was tried on which the gas comes out in pieces or changes atoms with the sheet, and reactions weren't searched for, so a lower route or minimum may exist.", "lab_check": "This kind missed four of its five marks against measurements, in r²SCAN+rVV10, one of them only for want of two rates. The barriers out of bilayer silica's cage for Ar, Kr and Xe are 1% under, 11% over and 22% over those that we infer from release temperatures on Ru (Zhong et al., Adv. Funct. Mater. 29, 1806583), so their rise from Ar to Xe is 57% too steep. Ten wells on graphene are 19% deeper in all than values scaled from graphite's, and neon's twice as deep. Three wells' heights are within 4%. Of twelve measured limits on rates through perfect sheets, ten are met, and for two we have no rate. We found no measured barrier for a known vacancy, boundary or hole, so those are unchecked.", "known_errors": "The search can miss a lower path or minimum. Eight random cases were searched again, harder and from another seed: seven gave the same within 2 meV, and one a top 16% higher. In cells 1.8 times as large, three cases on graphene and h-BN had tops and wells within 7%. The other functionals are at the main one's lattice constant, so part of their spread is strain. In graphene and h-BN, RPBE gains about 0.8 eV for each Å by which the sheet's bonds lengthen in all, which can be most of a low barrier, and rev-vdW-DF2 a third of that. On the chalcogenides that turns the relaxations' noise into up to 0.01 eV, or all of helium's well. ", "definitions": "Energies count from the free, relaxed gas and the empty sheet, unless they say otherwise. The path runs from above the sheet to below it. A height is that of the gas's centre of mass over the sheet's middle plane, as that lies about the opening. A well is a minimum in which the gas is whole, and none of its atoms lies within 1.2 times their covalent radii's sum of one of the sheet's. A minimum that fails that test counts as bonded, but for a noble gas's. The energy that is simply called the well's is that of the lowest before the path's first hump, or where the faces are alike, of any deeper one after its last, whose mirror image would come first. One within the opening is any between the first and last humps, and can lie outside the sheet. The contacts are the shortest, and the tightest for the atoms' covalent radii, and needn't be whole shells. An element's widening is the mean move, away from the gas and within the sheet's plane, of its atom that is nearest to the gas and any up to 0.3 Å further.", "empty_sheet": {"cell": "Mo26Se51", "lattice_constant_A": 3.308, "faces_are_alike": false, "widest_straight_channel_radius_to_the_nuclei_A": 1.81, "cell_moment_muB": 0, "gap_between_the_cells_levels_at_Γ_eV": {"r²SCAN+rVV10": 0.89, "HSE06+D3(BJ)": 1.3}, "about": "It was relaxed from the lowest form that an earlier search, in our DFT code, had found from starts near the plain cut. One whose atoms have hopped to other sites could be lower.", "largest_move_as_the_opening_relaxed_A": 2.61, "rebuilt": "The form that is used here has moved one Se from a height of -1.7 to 0.9 Å."}, "free_gas": {"moment_muB": 0}, "energies": {"top_over_the_free_gas_eV": {"r²SCAN+rVV10": 2.02, "HSE06+D3(BJ)": 1.8, "rev-vdW-DF2": 2.29, "RPBE+D3(0)": 2.45}, "well_over_the_free_gas_eV": {"r²SCAN+rVV10": -0.081, "HSE06+D3(BJ)": -0.058, "rev-vdW-DF2": -0.045, "RPBE+D3(0)": -0.046}, "well_after_the_top_over_the_free_gas_eV": {"r²SCAN+rVV10": -0.093, "HSE06+D3(BJ)": -0.064, "rev-vdW-DF2": -0.052, "RPBE+D3(0)": -0.053}, "top_over_the_well_eV": {"r²SCAN+rVV10": 2.1, "HSE06+D3(BJ)": 1.86, "rev-vdW-DF2": 2.33, "RPBE+D3(0)": 2.49}}, "the_gas's_vibrations_per_cm": {"about": "Harmonic, with the sheet held still, and negative where imaginary. Those under about 100 are within the noise.", "at_the_top": [166, 287], "along_the_path": -92}, "what_zero_point_energy_would_add_to_the_top_eV": 0.028, "rates": {"about": "Passages a second through one opening, from the gas at 1 bar, by harmonic transition-state theory with no tunnelling: the prefactor times exp(−top/kT). The prefactor has the ideal gas's free energy, and its vibrations and zero-point energy, free and at the top, with the sheet held still and soft or imaginary modes taken as at least 50 cm⁻¹. It counts one saddle, however many alike there are, and assumes that the opening is empty, so it's rough, by a factor of ten or more. A method whose rate would exceed that at which the gas arrives at the channel is left out.", "at_25_C": {"the_gas's_entropy_J_per_mol_K": 146, "log10_of_arrivals_per_s": 8.5, "log10_of_the_prefactor_per_s": 6.1, "log10_of_the_rate_per_s": {"r²SCAN+rVV10": -28.0, "HSE06+D3(BJ)": -24.3, "rev-vdW-DF2": -32.6, "RPBE+D3(0)": -35.3}, "spread_in_decades": 11.0}, "at_400_C": {"the_gas's_entropy_J_per_mol_K": 163, "log10_of_arrivals_per_s": 8.4, "log10_of_the_prefactor_per_s": 6.4, "log10_of_the_rate_per_s": {"r²SCAN+rVV10": -8.8, "HSE06+D3(BJ)": -7.1, "rev-vdW-DF2": -10.8, "RPBE+D3(0)": -12.0}, "spread_in_decades": 4.9}}, "well_before_the_top": {"height_A": 3.1, "from_the_axis_A": 1.6, "closest_contacts_A": ["Ne to Se 3.45", "Ne to Se 3.57", "Ne to Mo 3.92", "Ne to Se 3.59", "Ne to Mo 4.01"], "bader_charge_e": -0.02, "largest_move_of_a_sheet_atom_A": 0.01, "cell_moment_muB": 0, "gap_between_the_cells_levels_at_Γ_eV": {"r²SCAN+rVV10": 0.89, "HSE06+D3(BJ)": 1.3}}, "well_after_the_top": {"height_A": -3.49, "from_the_axis_A": 1.84, "closest_contacts_A": ["Ne to Mo 3.90", "Ne to Mo 3.91", "Ne to Se 3.65", "Ne to Se 3.66", "Ne to Se 3.68", "Ne to Se 3.70"], "bader_charge_e": -0.02, "largest_move_of_a_sheet_atom_A": 0.01, "cell_moment_muB": 0, "gap_between_the_cells_levels_at_Γ_eV": {"r²SCAN+rVV10": 0.89, "HSE06+D3(BJ)": 1.3}}, "top_of_the_path": {"height_A": -0.36, "from_the_axis_A": 0.41, "closest_contacts_A": ["Ne to Se 2.70", "Ne to Se 2.71", "Ne to Se 2.71", "Ne to Mo 3.12", "Ne to Mo 3.14"], "bader_charge_e": -0.09, "widening_A": {"Se": 0.46, "Mo": 0.12}, "largest_move_of_a_sheet_atom_A": 1.19, "cell_moment_muB": 0, "largest_opposed_moments_in_the_atoms'_spheres_muB": {"r²SCAN+rVV10": [0.68, -0.68], "HSE06+D3(BJ)": [0.83, -0.83], "rev-vdW-DF2": [0.24, -0.25], "RPBE+D3(0)": [0.42, -0.42]}, "gap_between_the_cells_levels_at_Γ_eV": {"r²SCAN+rVV10": 0.68, "HSE06+D3(BJ)": 1.2}, "energy_of_deforming_the_sheet_alone_eV": 1.29}, "path": {"about": "In r²SCAN+rVV10 on the quicker settings and the coarser mesh, with the smearing's entropy. Here energies count from the first image, in which the gas is already near the sheet, at about -0.05 eV from the free gas. The images include the saddles that were climbed. The others are only roughly relaxed, on springs, and can lie a few per cent over those. Of two humps that mirror each other only one was climbed. ", "images_eV": [0.0, -0.01, 0.0, 0.02, 0.06, 0.15, 0.29, 0.48, 0.72, 1.06, 1.34, 1.66, 1.93, 2.09, 2.15, 2.06, 1.87, 1.57, 1.24, 0.74, 0.34, 0.11, 0.01, -0.03, -0.03, -0.02, 0.0], "saddles": [{"height_A": -0.36, "eV": 2.15}]}, "structures": {"about": "Cartesian positions in Å, from r²SCAN+rVV10, of the guest and then of 24 of the sheet's atoms about its way.", "cell": [[14.884, 8.593, 0.0], [-14.884, 8.593, 0.0], [0.0, 0.0, 17.0]], "empty": ["Mo 3.38 0.04 -0.09", "Se 4.93 -0.96 1.61", "Se 4.98 -0.91 -1.74", "Se -3.30 1.85 1.64", "Se -3.29 1.95 -1.73", "Se 1.49 -0.78 -1.32", "Mo -1.70 2.83 -0.02", "Se 0.00 1.38 0.90", "Se -1.67 4.69 1.65", "Se -1.63 4.73 -1.67", "Mo 1.70 2.83 -0.02", "Se 3.30 1.85 1.64", "Se 3.29 1.95 -1.73", "Se 1.67 4.69 1.65", "Se 1.63 4.73 -1.67", "Mo -1.67 -2.89 -0.21", "Se 0.00 -3.61 1.54", "Se 0.00 -3.85 -1.81", "Mo 1.67 -2.89 -0.21", "Se 3.24 -3.75 1.56", "Se -4.93 -0.96 1.61", "Se -4.98 -0.91 -1.74", "Mo -3.38 0.04 -0.09", "Se -1.49 -0.78 -1.32"], "well_before_the_top": ["Ne -1.41 -0.77 3.19", "Mo 3.38 0.04 -0.09", "Se 4.93 -0.96 1.61", "Se 4.98 -0.91 -1.74", "Se -3.31 1.85 1.64", "Se -3.29 1.95 -1.73", "Se 1.49 -0.78 -1.33", "Mo -1.70 2.83 -0.02", "Se 0.00 1.38 0.89", "Se -1.67 4.69 1.65", "Se -1.64 4.73 -1.67", "Mo 1.70 2.83 -0.02", "Se 3.30 1.85 1.64", "Se 3.29 1.95 -1.73", "Se 1.67 4.69 1.65", "Se 1.63 4.73 -1.67", "Mo -1.67 -2.89 -0.21", "Se 0.00 -3.61 1.54", "Se 0.00 -3.85 -1.81", "Mo 1.67 -2.89 -0.21", "Se 3.24 -3.75 1.56", "Se -4.93 -0.96 1.61", "Se -4.98 -0.91 -1.74", "Mo -3.38 0.04 -0.09", "Se -1.49 -0.78 -1.32"], "well_after_the_top": ["Ne 0.01 1.84 -3.39", "Mo 3.38 0.04 -0.09", "Se 4.93 -0.96 1.61", "Se 4.98 -0.91 -1.74", "Se -3.30 1.85 1.64", "Se -3.29 1.95 -1.73", "Se 1.49 -0.78 -1.32", "Mo -1.70 2.83 -0.02", "Se 0.00 1.38 0.90", "Se -1.67 4.69 1.65", "Se -1.63 4.73 -1.67", "Mo 1.70 2.83 -0.02", "Se 3.30 1.85 1.64", "Se 3.29 1.95 -1.73", "Se 1.67 4.69 1.65", "Se 1.63 4.73 -1.67", "Mo -1.67 -2.89 -0.21", "Se 0.00 -3.61 1.54", "Se 0.00 -3.85 -1.81", "Mo 1.67 -2.89 -0.21", "Se 3.24 -3.75 1.56", "Se -4.93 -0.96 1.61", "Se -4.98 -0.91 -1.74", "Mo -3.38 0.04 -0.09", "Se -1.49 -0.78 -1.32"], "top_of_the_path": ["Ne 0.02 0.41 -0.25", "Mo 3.42 -0.15 -0.23", "Se 4.92 -1.04 1.56", "Se 5.08 -0.97 -1.83", "Se -3.25 1.69 1.62", "Se -3.05 1.97 -1.58", "Se 1.75 -0.99 -1.80", "Mo -1.58 3.05 0.27", "Se 0.00 2.08 1.86", "Se -1.71 4.92 1.85", "Se -1.56 4.78 -1.54", "Mo 1.57 3.05 0.27", "Se 3.25 1.68 1.61", "Se 3.05 1.97 -1.58", "Se 1.71 4.92 1.85", "Se 1.56 4.78 -1.54", "Mo -1.80 -2.92 -0.36", "Se 0.00 -3.50 1.36", "Se 0.00 -3.84 -1.91", "Mo 1.81 -2.92 -0.36", "Se 3.28 -3.75 1.49", "Se -4.92 -1.04 1.56", "Se -5.07 -0.97 -1.83", "Mo -3.42 -0.14 -0.22", "Se -1.74 -0.99 -1.78"]}, "run_times": ["r²SCAN+rVV10 relaxations of the perfect sheet's unit in VASP, at eight lattice constants (3 atoms): 997 s on 32 vCPUs (AMD EPYC).", "r²SCAN+rVV10 relaxation in VASP, with any trials of other spin states, 5 runs (77 to 78 atoms): 2,170 to 3,622 s each on 32 vCPUs (AMD EPYC).", "a search for resting places and paths, by the learned potential PET-MAD-S 1.6 (78 atoms): 341 s on 8 vCPUs (Intel Xeon).", "r²SCAN+rVV10 relaxation of one image across its path, in VASP, 46 runs (78 atoms): 637 to 10,135 s each on 16 vCPUs (AMD EPYC, Intel Xeon).", "r²SCAN+rVV10 search for a saddle in VASP, with the guest's vibrations and any trials of other spin states there, 2 runs (78 atoms): 5,661 to 9,107 s each on 32 vCPUs (AMD EPYC, Intel Xeon).", "single points in VASP, with any trials of other spin states, by r²SCAN+rVV10, rev-vdW-DF2, RPBE+D3(0), 4 runs (77 to 78 atoms): 8,380 to 24,012 s each on 16 vCPUs (AMD EPYC).", "single points in VASP, with any trials of other spin states, by r²SCAN+rVV10, HSE06+D3(BJ), 4 runs (77 to 78 atoms): 4,975 to 16,925 s each on 32 vCPUs (AMD EPYC).", "single points in VASP, with any trials of other spin states, by r²SCAN+rVV10 (77 atoms): 11,297 s on 16 vCPUs (Intel Xeon).", "single points in VASP, with any trials of other spin states, by r²SCAN+rVV10, rev-vdW-DF2, RPBE+D3(0) (1 atoms): 233 s on 8 vCPUs (AMD EPYC).", "single points in VASP, with any trials of other spin states, by r²SCAN+rVV10, HSE06+D3(BJ) (1 atoms): 179 s on 8 vCPUs (AMD EPYC).", "single points in VASP, with any trials of other spin states, by r²SCAN+rVV10 (1 atoms): 58 s on 8 vCPUs (AMD EPYC)."]}